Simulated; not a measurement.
{"formula": "K2AlF5", "space_group": "P4/mmm", "property": "Seebeck coefficient against doping and temperature", "of": {"carriers": "electrons"}, "method": {"name": "Boltzmann equation at a constant relaxation time, on HSE06's bands with spin–orbit coupling, as our own script fitted them to its levels and r²SCAN's", "program": "The DFT code and BoltzTraP2 26.3.1", "known_error": "In our only tests with gaps over 1 eV in r²SCAN, on three oxides and TiCoSb, whose gaps reach 2.2 eV, it fell short of all 14 measured coefficients, typically by a third."}, "notes": ["BoltzTraP2 interpolated the bands from 74 k-points that symmetry leaves distinct, and misses further points near the edges by about 1 meV.", "Each mass is that of one parabolic band with as many electrons and the same conductivity or Seebeck coefficient.", "The values without an axis are for grains of all orientations side by side.", "While one sign of carrier conducts, the coefficient depends on how the relaxation time changes with energy, and not on its length. The second set of values has scattering in proportion to the density of states, which in doped crystals missed measurements by more, nearly always falling short, and sometimes had the wrong sign.", "The highest power factor is sought among the dopings of 10¹⁷ to 10²¹ per cm³ that give the coefficient the carriers' own sign, and leave the Fermi level within 0.5 eV of the gap.", "Doping only moves the Fermi level in the static crystal's bands, which is crude at 10²¹ per cm³. Phonon drag and polarons are left out, and whether the crystal can be so doped or so heated isn't calculated.", "The remaining notes are on the crystal's structure and ground state.", "A real form can lie above another if it is made at high pressure or temperature. DFT can also misrank two forms, as r²SCAN puts rutile above anatase, and hcp Co above bcc.", "The gap of a halide in r²SCAN is typically 25 to 35% too narrow, by our tests."], "caution": "Some of these results are doubtful; see the notes after them.", "values": {"net_doping_per_cm3": [1e+18, 1e+19, 1e+20, 1e+21], "seebeck_coefficient_microvolt_per_K": {"300 K": [-437, -243, -86, null], "600 K": [-527, -330, -149, null], "900 K": [-580, -382, -194, null]}, "seebeck_coefficient_with_scattering_by_density_of_states_microvolt_per_K": {"300 K": [-388, -199, -59, null], "600 K": [-479, -284, -111, null], "900 K": [-531, -334, -151, null]}, "seebeck_coefficient_by_axis_microvolt_per_K": {"a": {"300 K": [-437, -244, -86, null], "600 K": [-527, -330, -149, null], "900 K": [-580, -382, -194, null]}, "c": {"300 K": [-436, -243, -86, null], "600 K": [-526, -330, -149, null], "900 K": [-579, -382, -194, null]}}, "conductivity_over_relaxation_time_1e18_per_ohm_m_s": {"300 K": [0.043, 0.43, 4.2, null], "600 K": [0.042, 0.42, 4.2, null], "900 K": [0.042, 0.42, 4.1, null]}, "conductivity_over_relaxation_time_by_axis_1e18_per_ohm_m_s": {"a": {"300 K": [0.044, 0.44, 4.3, null], "600 K": [0.044, 0.43, 4.3, null], "900 K": [0.043, 0.43, 4.2, null]}, "c": {"300 K": [0.041, 0.41, 4.0, null], "600 K": [0.04, 0.4, 3.9, null], "900 K": [0.039, 0.39, 3.9, null]}}, "fermi_level_above_the_conduction_band_bottom_eV": {"300 K": [-0.07, 0.0, 0.12, null], "600 K": [-0.19, -0.06, 0.1, null], "900 K": [-0.33, -0.15, 0.07, null]}, "conductivity_mass_in_electron_masses": {"300 K": [0.65, 0.65, 0.67, null], "600 K": [0.66, 0.67, 0.68, null], "900 K": [0.68, 0.68, 0.69, null]}, "seebeck_mass_in_electron_masses": {"300 K": [0.64, 0.64, 0.65, null], "600 K": [0.65, 0.65, 0.65, null], "900 K": [0.65, 0.65, 0.65, null]}, "highest_power_factor_over_relaxation_time_1e10_W_per_m_K2_s": {"300 K": 3.4, "600 K": 9.3, "900 K": 17}, "doping_at_that_power_factor_per_cm3": {"300 K": 5e+19, "600 K": 1e+20, "900 K": 2e+20}, "seebeck_coefficient_at_that_power_factor_microvolt_per_K": {"300 K": -130, "600 K": -131, "900 K": -134}, "gap_of_these_bands_eV": 8.66}, "structure": {"cell": {"a": 5.901, "c": 3.69}, "sites": [["K", "2e", 0, 0.5, 0.5], ["Al", "1a", 0, 0, 0], ["F", "1b", 0, 0, 0.5], ["F", "4j", 0.2142, 0.2142, 0]], "relaxed_in": "r²SCAN", "starting_structure": "a measured one from the Crystallography Open Database"}, "ground_state": {"method": "r²SCAN", "program": "dft", "energy_above_hull_meV_per_atom": 10, "magnetic_order": "none"}, "notes_on_the_results": {"notes": ["The bands are r²SCAN's, corrected by a fit to HSE06's own levels at 59 k-points. Near the edges the fit misses a point that is left out of it by about 1 meV, on average.", "The bands have a gap of 8.66 eV, against a gap of 7.44 eV in r²SCAN with spin–orbit coupling.", "Within 0.3 eV of their bottom, the conduction bands have minima at Γ (one valley).", "A null Seebeck coefficient at one doping is where the Fermi level would lie over 0.5 eV beyond the gap, which wasn't calculated.", "The remaining notes are on the crystal's structure and ground state.", "The crystal lies 10 meV per atom above another structure of this formula, one built by analogy with a form of K₂FeF₅, in space group Pnma."]}, "run_times": {"this_property": ["r²SCAN+SOC single point with band energies, 2 runs (8 atoms, 72 k-points): 7 s (bands at 42 k-points) and 9 s (bands at 52 k-points) on 16 vCPUs.", "r²SCAN+SOC single point with band energies, 2 runs (8 atoms, 72 k-points): 10 s (bands at 12 k-points) and 11 s (bands at 16 k-points) on 4 vCPUs (AMD EPYC).", "Gaussian-process model of a hybrid's correction to the bands, 3 runs: 1 s each on 4 vCPUs (AMD EPYC), summing to 3 s.", "HSE06+SOC single point with band energies, 2 runs (8 atoms, 54 k-points, light settings): 30 s (bands at 20 k-points) and 34 s (bands at 27 k-points) on 16 vCPUs (AMD EPYC).", "BoltzTraP2, band interpolation and Boltzmann transport (8 atoms, 9 bands, 74 irreducible k-points): 6 s on 4 vCPUs (AMD EPYC).", "BoltzTraP2, band interpolation and search for valleys (8 atoms, 9 bands, 74 irreducible k-points): 3 s on 4 vCPUs (AMD EPYC).", "Together these used 24 vCPU-minutes."]}}